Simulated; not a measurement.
{"film": "amorphous La₂Hf₂O₇", "guest": "Ti", "method": "Plane-wave PAW DFT in our DFT code, at Γ, in fixed periodic cells with one added atom of the guest. Many starts were proposed by a learned potential, and r²SCAN found every structure here, with a cutoff of 330 eV, coarse grids and a held total spin. Energies are single points at those structures, with a free spin and the program's search for lower electronic states, in r²SCAN, r²SCAN+rVV10 and PBEsol at 570 eV, and in HSE06 and DD-PBE0 at 510 eV. (The cutoffs are smooth, and the program's warnings quote their upper ends, 10% higher.) Another method may prefer another site, spin or path than r²SCAN's. DD-PBE0 is PBE0 with 1/ε∞ of exact exchange, here 0.24. A full shell with a wide gap was tested for a magnetic state only in r²SCAN. There is no spin–orbit coupling, and no thermal or zero-point term. A cell's highest filled and lowest empty Kohn–Sham levels are given where they lie at the guest, shifted for its images, which can put them outside the gap.", "cells": "The film is modelled by 6 periodic cells, with no surface, which were chosen from 8 for a low energy and a wide gap. First the learned potential PET-MAD-S 1.6 quenched them from the melt at a median rate of about 80 K/ps, with springs to keep hot anions from pairing. r²SCAN, in an earlier build of our DFT code, then aged each by keeping whichever of over 100 local disturbances lowered it, and r²SCAN+rVV10 relaxed it to zero stress. This record uses 2 of them.", "check_against_measurements": "We found no measured energy of solution or charge level to check these against. Ten ions' bonds in silica, two silicate glasses and As₂Se₃ were a mean of 3.7% from those in X-ray absorption, and mostly too long, which missed our mark of 3%. The measured ions have compensating charges nearby, which these lack, and six are in a glass of another composition.", "known_errors": "Cells scatter by a median 0.14 eV, and in 10 trials another seed's first search moved the stablest energy by a mean of 0.15 eV (each about 6% of a typical one), and at worst by 0.65 eV. In cells four times as large, 9 energies at charge +1 moved by a mean of 0.02 eV (about 1%), 16 at +2 by 0.10 eV (2%), and 10 at higher charges by 0.25 eV (5%), and at worst by 0.53 eV. About a tenth of charged sites have a potential that is centred away from the guest, and can be further off. VASP's r²SCAN, at the same structures, differed from 21 energies of solution by a mean of 0.04 eV (1.5%). A search twice as hard found a site over 0.1 eV lower for 16 of 81 charges, and ended that much higher for 3. Real films have rarer and deeper sites, and other defects, than a few small cells do, and their density may differ.", "film_alone": {"atoms_in_a_cell": {"Hf": 20, "La": 20, "O": 70}, "density_g_per_cm3": 7.73, "r²SCAN_permittivity_at_Γ_as_a_median_of_three_cells": {"static": 21.91, "optical": 4.13}, "gap_at_Γ_eV": {"r²SCAN": 4.1, "r²SCAN+rVV10": 4.03, "PBEsol": 3.6, "HSE06": 5.19, "DD-PBE0": 5.84}}, "definitions": "An energy of solution is that of moving one atom from its own crystal (hcp Ti, relaxed in each semilocal method on a dense mesh), or from the vacuum, to the lowest site found in a cell. Any electrons go to or from the middle of that method's gap. A real contact sets another Fermi level, and each eV higher adds the charge × 1 eV, so a negative energy needn't mean that the metal dissolves. A charge is the whole cell's, and needn't be the guest's oxidation state. Its images are corrected by Kumagai and Oba's scheme. Charges from 0 to +4 were tried. A learned potential relaxed over 100 starts in a cell, in its voids and its bonds, and at each charge r²SCAN relaxed the lowest few and some others. In cell 1 r²SCAN also started from low sites found there for Ni, Cu and Ir. In cell 2 r²SCAN also started from low sites found there for Ru, Mo and Co. The guest replaces no atom, so a slow reaction with the film could end lower. A charge has values only if r²SCAN leaves no loose electron, hole or spin in the film in at least half of the cells, though the film's own bonds may take up or give a pair of electrons. A level under 0 or over the gap lies in a band. Two of the film's atoms count as bonded up to 0.33 Å over their covalent radii's sum, unless both are Si, Ge, B or P and they share two or more N, O or C neighbours. A bond is listed as broken or made only if their distance also changes by over 0.5 Å, and a metal's contacts with metals, Si or Ge aren't listed.", "stablest_charge_at_mid-gap": {"r²SCAN": "+4", "r²SCAN+rVV10": "+4", "PBEsol": "+4", "HSE06": "+4", "DD-PBE0": "+4"}, "its_mean_energy_of_solution_eV": {"from_its_crystal": {"r²SCAN": -3.66, "r²SCAN+rVV10": -3.95, "PBEsol": -3.45}, "from_the_free_atom": {"r²SCAN": -8.31, "r²SCAN+rVV10": -8.82, "PBEsol": -9.28, "HSE06": -8.46, "DD-PBE0": -8.52}}, "references'_moments_μB": {"the_free_atom": {"r²SCAN": 4.0, "r²SCAN+rVV10": 4.0, "PBEsol": 4.0, "HSE06": 2.0, "DD-PBE0": 2.0}}, "mean_charge_levels_over_the_valence_edge_eV": {"r²SCAN": {"+4/+3": 2.88, "+3/+2": 3.28, "+2/+1": 3.29, "+1/0": 3.7}, "r²SCAN+rVV10": {"+4/+3": 2.88, "+3/+2": 3.24, "+2/+1": 3.27, "+1/0": 3.68}, "PBEsol": {"+4/+3": 2.66, "+3/+1": 2.97, "+1/0": 3.28}, "HSE06": {"+4/+3": 3.3, "+3/+1": 4.14, "+1/0": 4.5}, "DD-PBE0": {"+4/+3": 3.64, "+3/+1": 4.46, "+1/0": 4.83}}, "methods_agree_on": {"the_stablest_charge": true, "the_sign_from_its_crystal": true, "the_sign_from_the_free_atom": true}, "by_charge": {"0": {"mean_from_its_crystal_eV": {"r²SCAN": 1.28, "r²SCAN+rVV10": 1.07, "PBEsol": 1.24}, "mean_from_the_free_atom_eV": {"r²SCAN": -3.37, "r²SCAN+rVV10": -3.81, "PBEsol": -4.58, "HSE06": -2.76, "DD-PBE0": -2.8}, "r²SCAN_lowest_sites": {"cell 1": {"from_its_crystal_eV": 1.42, "film's_bonds_changed": {"broken": {"La–O": 1}, "made": {"La–O": 2}}, "neighbours_Å": "O 2.02, O 2.07, O 2.09, O 2.12, O 2.22, La 3.10", "guest's_Bader_charge_e": 1.45, "cell's_moment_μB": 2.0, "guest's_Hirshfeld_moment_μB": 1.02, "lowest_empty_level": {"over_the_film's_valence_edge_eV": 4.24, "share_on_the_guest": 0.48}, "atoms_within_3.6_Å_of_the_guest_xyz": "O 0.22 1.61 -1.20; O -1.44 -0.66 -1.34; O 0.95 0.33 1.83; O -1.80 0.70 0.89; O 2.15 -0.18 -0.51; Hf 2.32 -1.10 1.36; La 0.53 2.58 1.36; La 0.14 -2.93 -1.02; Hf 2.22 1.47 -1.65; Hf -3.04 -0.80 -0.10; O -2.18 -2.51 0.66; La -1.07 0.97 -3.23"}, "cell 2": {"from_its_crystal_eV": 1.14, "film's_bonds_changed": {"broken": {"Hf–O": 2, "La–O": 19}, "made": {"Hf–O": 1, "La–O": 17}}, "neighbours_Å": "O 1.89, O 1.92, O 2.06, La 3.41", "guest's_Bader_charge_e": 1.01, "cell's_moment_μB": 0, "highest_filled_level": {"over_the_film's_valence_edge_eV": 3.4, "share_on_the_guest": 0.4}, "atoms_within_3.6_Å_of_the_guest_xyz": "O -1.71 -0.78 0.18; O 0.75 0.34 1.73; O 1.09 1.20 -1.26; O 2.77 -0.95 -0.14; Hf -0.83 2.04 -1.95; O -1.25 0.16 -2.71; Hf 2.34 -0.28 -2.00; Hf 1.02 -1.44 2.75; La -0.81 -2.33 -2.31; La -1.07 3.03 1.15; O -2.55 2.23 -0.65; Hf -2.69 -0.86 2.05; O -0.97 -1.95 2.75; Hf 1.96 -2.99 -0.38"}}}, "+1": {"mean_from_its_crystal_eV": {"r²SCAN": -0.37, "r²SCAN+rVV10": -0.6, "PBEsol": -0.24}, "mean_from_the_free_atom_eV": {"r²SCAN": -5.02, "r²SCAN+rVV10": -5.48, "PBEsol": -6.06, "HSE06": -4.67, "DD-PBE0": -4.71}, "r²SCAN_lowest_sites": {"cell 1": {"from_its_crystal_eV": -0.18, "charge_correction_in_that_eV": 0.08, "film's_bonds_changed": {"broken": {"La–O": 1}, "made": {"La–O": 2}}, "neighbours_Å": "O 2.00, O 2.06, O 2.08, O 2.11, O 2.23, La 3.12", "guest's_Bader_charge_e": 1.5, "cell's_moment_μB": 1.0, "guest's_Hirshfeld_moment_μB": 0.95, "highest_filled_level": {"over_the_film's_valence_edge_eV": 3.06, "share_on_the_guest": 0.51}, "atoms_within_3.6_Å_of_the_guest_xyz": "O 0.25 1.60 -1.17; O -1.43 -0.64 -1.33; O 0.86 0.16 1.89; O -1.78 0.70 0.89; O 2.18 -0.13 -0.46; Hf 2.39 -1.07 1.35; La 0.61 2.53 1.41; La 0.18 -2.95 -1.02; Hf -3.02 -0.81 -0.08; Hf 2.26 1.50 -1.64; O -2.11 -2.51 0.68; La -1.05 0.99 -3.21"}, "cell 2": {"from_its_crystal_eV": -0.56, "charge_correction_in_that_eV": 0.02, "film's_bonds_changed": {"broken": {"Hf–O": 2, "La–O": 19}, "made": {"Hf–O": 1, "La–O": 17}}, "neighbours_Å": "O 1.88, O 1.91, O 2.04, O 2.83, La 3.41", "guest's_Bader_charge_e": 1.18, "cell's_moment_μB": 1.0, "guest's_Hirshfeld_moment_μB": 0.56, "highest_filled_level": {"over_the_film's_valence_edge_eV": 2.74, "share_on_the_guest": 0.57}, "atoms_within_3.6_Å_of_the_guest_xyz": "O -1.72 -0.75 0.14; O 0.74 0.35 1.73; O 1.03 1.13 -1.35; O 2.67 -0.92 -0.20; Hf -0.86 2.03 -2.04; O -1.24 0.12 -2.77; Hf 2.40 -0.23 -2.09; Hf 1.01 -1.45 2.70; La -1.08 3.04 1.09; O -2.52 2.19 -0.73; O -0.98 -1.96 2.68; Hf -2.71 -0.87 2.00; La -0.92 -2.37 -2.43; O 1.51 -2.20 -2.31; Hf 1.91 -2.98 -0.43"}}}, "+2": {"mean_from_its_crystal_eV": {"r²SCAN": -1.61, "r²SCAN+rVV10": -1.85, "PBEsol": -1.26}, "mean_from_the_free_atom_eV": {"r²SCAN": -6.25, "r²SCAN+rVV10": -6.73, "PBEsol": -7.09, "HSE06": -6.15, "DD-PBE0": -6.19}, "r²SCAN_lowest_sites": {"cell 1": {"from_its_crystal_eV": -1.48, "charge_correction_in_that_eV": 0.31, "film's_bonds_changed": {"made": {"La–O": 2}}, "neighbours_Å": "O 1.95, O 2.02, O 2.09, O 2.11, O 2.18, La 2.96, La 3.23", "guest's_Bader_charge_e": 1.65, "cell's_moment_μB": 2.0, "guest's_Hirshfeld_moment_μB": 1.14, "highest_filled_level": {"over_the_film's_valence_edge_eV": 2.76, "share_on_the_guest": 0.54}, "atoms_within_3.6_Å_of_the_guest_xyz": "O 0.27 1.58 -1.10; O -1.43 -0.63 -1.29; O 0.81 -0.04 1.93; O -1.76 0.70 0.93; O 2.15 -0.10 -0.36; La 0.66 2.48 1.48; Hf 2.50 -1.08 1.42; Hf -3.01 -0.82 -0.02; Hf 2.30 1.50 -1.58; La 0.20 -3.06 -1.02; O -2.04 -2.50 0.74; La -1.04 1.00 -3.17"}, "cell 2": {"from_its_crystal_eV": -1.73, "charge_correction_in_that_eV": 0.19, "film's_bonds_changed": {"broken": {"Hf–O": 2, "La–O": 17}, "made": {"Hf–O": 1, "La–O": 17}}, "neighbours_Å": "O 1.89, O 1.93, O 2.03, O 2.40", "guest's_Bader_charge_e": 1.51, "cell's_moment_μB": 2.0, "guest's_Hirshfeld_moment_μB": 1.3, "highest_filled_level": {"over_the_film's_valence_edge_eV": 2.42, "share_on_the_guest": 0.64}, "atoms_within_3.6_Å_of_the_guest_xyz": "O -1.77 -0.66 0.10; O 0.58 0.48 1.77; O 0.83 1.24 -1.38; O 2.26 -0.78 -0.22; Hf 2.23 -0.10 -2.17; Hf 0.89 -1.33 2.70; O -1.36 0.19 -2.87; Hf -1.00 2.13 -2.20; O -2.50 2.16 -0.79; O 1.33 -2.07 -2.35; O -1.10 -1.87 2.65; Hf 1.76 -2.91 -0.49; Hf -2.82 -0.78 1.94; La -1.19 3.18 1.02; O 1.37 -2.89 1.53"}}}, "+3": {"mean_from_its_crystal_eV": {"r²SCAN": -2.83, "r²SCAN+rVV10": -3.08, "PBEsol": -2.59}, "mean_from_the_free_atom_eV": {"r²SCAN": -7.48, "r²SCAN+rVV10": -7.96, "PBEsol": -8.41, "HSE06": -7.76, "DD-PBE0": -7.8}, "r²SCAN_lowest_sites": {"cell 1": {"from_its_crystal_eV": -3.04, "charge_correction_in_that_eV": 0.64, "film's_bonds_changed": {"broken": {"Hf–O": 1, "La–O": 3}, "made": {"La–O": 4}}, "neighbours_Å": "O 1.86, O 1.97, O 2.01, O 2.07, O 2.13", "guest's_Bader_charge_e": 1.96, "cell's_moment_μB": 1.0, "guest's_Hirshfeld_moment_μB": 0.76, "highest_filled_level": {"over_the_film's_valence_edge_eV": 2.64, "share_on_the_guest": 0.68}, "lowest_empty_level": {"over_the_film's_valence_edge_eV": 3.73, "share_on_the_guest": 0.39}, "atoms_within_3.6_Å_of_the_guest_xyz": "O 0.56 1.42 -1.06; O 0.95 -1.68 0.36; O -1.68 0.76 0.80; O -1.35 -0.58 -1.45; O 1.17 0.45 1.72; Hf -2.93 -0.75 -0.17; Hf 2.65 -0.85 1.25; O 2.98 -0.26 -0.71; La 0.85 2.73 1.37; O -2.01 -2.44 0.57; La 0.14 -3.00 -1.31; Hf 2.56 1.49 -1.70; La -0.86 1.04 -3.28"}, "cell 2": {"from_its_crystal_eV": -2.63, "charge_correction_in_that_eV": 0.61, "film's_bonds_changed": {"broken": {"Hf–O": 1, "La–O": 9}, "made": {"Hf–O": 3, "La–O": 8}}, "neighbours_Å": "O 1.86, O 2.03, O 2.06, O 2.08, O 2.12", "guest's_Bader_charge_e": 1.97, "cell's_moment_μB": 1.0, "guest's_Hirshfeld_moment_μB": 0.76, "highest_filled_level": {"over_the_film's_valence_edge_eV": 2.24, "share_on_the_guest": 0.69}, "lowest_empty_level": {"over_the_film's_valence_edge_eV": 3.41, "share_on_the_guest": 0.52}, "atoms_within_3.6_Å_of_the_guest_xyz": "O -1.54 -0.17 -1.04; O 1.12 -1.49 -0.81; O -0.46 1.20 1.61; O -0.18 -1.52 1.41; O 1.09 1.72 -0.58; La -2.84 0.63 1.14; La 2.41 0.09 -2.04; Hf 0.64 -3.07 0.40; O -2.15 2.34 -0.71; La 0.66 -0.06 3.31; O 0.52 0.86 -3.38"}}}, "+4": {"mean_from_its_crystal_eV": {"r²SCAN": -3.66, "r²SCAN+rVV10": -3.95, "PBEsol": -3.45}, "mean_from_the_free_atom_eV": {"r²SCAN": -8.31, "r²SCAN+rVV10": -8.82, "PBEsol": -9.28, "HSE06": -8.46, "DD-PBE0": -8.52}, "r²SCAN_lowest_sites": {"cell 1": {"from_its_crystal_eV": -3.79, "charge_correction_in_that_eV": 1.16, "film's_bonds_changed": {"broken": {"Hf–O": 1, "La–O": 4}, "made": {"La–O": 4}}, "neighbours_Å": "O 1.81, O 1.85, O 1.92, O 1.92, O 2.08", "guest's_Bader_charge_e": 2.26, "cell's_moment_μB": 0, "lowest_empty_level": {"over_the_film's_valence_edge_eV": 3.04, "share_on_the_guest": 0.66}, "atoms_within_3.6_Å_of_the_guest_xyz": "O 0.62 1.38 -0.99; O 1.00 -1.54 0.18; O -1.56 0.69 0.87; O -1.23 -0.59 -1.34; O 1.13 0.42 1.69; Hf -2.91 -0.77 -0.11; Hf 2.73 -0.81 1.27; O 3.11 -0.20 -0.65; O -1.96 -2.45 0.61; La 0.93 2.76 1.43; La 0.23 -3.11 -1.35; Hf 2.64 1.51 -1.67; La -0.81 1.10 -3.31"}, "cell 2": {"from_its_crystal_eV": -3.54, "charge_correction_in_that_eV": 0.94, "film's_bonds_changed": {"broken": {"Hf–O": 1, "La–O": 21}, "made": {"Hf–O": 2, "La–O": 21}}, "neighbours_Å": "O 1.79, O 1.83, O 1.87, O 2.01, O 2.21, O 2.75", "guest's_Bader_charge_e": 2.25, "cell's_moment_μB": 0, "lowest_empty_level": {"over_the_film's_valence_edge_eV": 3.1, "share_on_the_guest": 0.68}, "atoms_within_3.6_Å_of_the_guest_xyz": "O 0.75 0.15 1.62; O -1.36 -1.20 0.28; O -1.16 1.45 -0.22; O 1.06 -1.31 -1.10; O 1.18 1.36 -1.28; O -1.05 -0.22 -2.53; Hf -0.63 1.89 -2.29; Hf 2.63 0.01 -1.91; O 3.24 -0.63 0.06; Hf 2.26 -2.48 0.09; Hf -2.45 -0.94 2.17; La -0.69 -2.73 -1.99; La -0.74 3.11 1.44"}}}}, "doubts": ["Some of these results are doubtful; see the notes after them."], "notes_on_the_results": {"doubts": ["At charge 0 in cell 1, in HSE06 and DD-PBE0, an electron lies in the film, away from the guest.", "At charge 0 in cell 1, in r²SCAN, r²SCAN+rVV10 and PBEsol, much of the spin lies in the film, away from the guest.", "At charge +3 in cell 2, the film ends 0.08 eV lower in r²SCAN once the guest is taken out again, and that gain isn't counted."]}, "run_times": ["the guest's starting places, by geometry alone, 2 runs: 5 to 6 s each on 4 vCPUs (AMD EPYC 9755).", "relaxations with a learned potential, and not DFT, 20 runs (111 atoms): 3 to 14 s each on one shared H100.", "relaxations at each charge, in r²SCAN at the searches' cutoff, in our DFT code, 2 runs (111 atoms): 282 to 309 s each on one H100.", "relaxations at each charge, in r²SCAN at the searches' cutoff, in our DFT code, 11 runs (111 atoms): 309 to 7,340 s each on 4 vCPUs (AMD EPYC, AMD EPYC 9755).", "single points in r²SCAN, then r²SCAN+rVV10, then PBEsol, with the search for lower states, in our DFT code, 12 runs (110 to 111 atoms): 278 to 1,475 s each on 8 vCPUs (AMD EPYC 9755, Intel Xeon).", "single points in HSE06, then DD-PBE0, with the search for lower states, in our DFT code, 12 runs (110 to 111 atoms): 18 to 96 s each on one H100.", "relaxations of the film with the guest taken out, in r²SCAN at the searches' cutoff, in our DFT code, 6 runs (110 atoms): 361 to 1,478 s each on 4 vCPUs (AMD EPYC, AMD EPYC 9755).", "single points in r²SCAN, with the search for lower states, in our DFT code, 6 runs (110 atoms): 261 to 750 s each on 8 vCPUs (AMD EPYC 9755).", "the free atom in r²SCAN, in our DFT code (1 atoms): 245 s on 8 vCPUs (AMD EPYC).", "the free atom in r²SCAN+rVV10, in our DFT code (1 atoms): 95 s on 8 vCPUs (AMD EPYC).", "the free atom in PBEsol, in our DFT code (1 atoms): 60 s on 8 vCPUs (AMD EPYC).", "the free atom in HSE06, in our DFT code (1 atoms): 80 s on 8 vCPUs (AMD EPYC).", "the free atom in DD-PBE0, in our DFT code (1 atoms): 194 s on 8 vCPUs (AMD EPYC).", "the guest's own crystal, relaxed in r²SCAN, in our DFT code (2 atoms): 14 s on 8 vCPUs (AMD EPYC).", "the guest's own crystal, relaxed in r²SCAN+rVV10, in our DFT code (2 atoms): 18 s on 8 vCPUs (AMD EPYC).", "the guest's own crystal, relaxed in PBEsol, in our DFT code (2 atoms): 10 s on 8 vCPUs (AMD EPYC)."]}